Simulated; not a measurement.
{"guest": "Ge", "face": "RuAl(100)", "about": "Ge in place of Al, from the face inwards. That bears on whether it gathers at the face of a growing film of RuAl, or is buried in it. The face was cut from the crystal with a = 2.99 Å, with Al outermost.", "method": "Plane-wave PAW DFT in VASP 6.6.1, with its usual datasets at 450 eV. rev-vdW-DF2 made the structures, from the proposals of the learned potential PET-MAD. RPBE, BEEF-vdW and r²SCAN+rVV10 are single points on those, with all lengths scaled to each one's own lattice. The face is an ideal one, in a small cell with no other defect, and energies are electronic unless they say otherwise. The slab is Al40Ru32, 11.8 Å thick with its lowest 24 atoms held, in a cell of 0.72 nm² by 25.5 Å. Its k-mesh is 3×3 for structures and 4×4 shifted for energies, which are extrapolated from a Gaussian smearing of 0.2 eV, and have a dipole correction. The slab's runs have no spin, and each state was tested for a magnet from one start in rev-vdW-DF2. Against rev-vdW-DF2's, lengths are +1.0% in RPBE, +0.6% in BEEF-vdW, -0.4% in r²SCAN+rVV10. The guest is counted from solid Ge, and the atom that it replaces from solid Al, which needn't be in equilibrium with this compound.", "search": "One Al atom was replaced in each of 3 of its planes. At each site, PET-MAD relaxed 32 starts up to 1.5 Å off the site, and DFT the lowest one or two that stayed within 2.4 Å of it and left the other atoms on theirs. Any structure in which whole planes of the film had slid was set aside, even if lower, since these values are for the unfaulted film. The guest may be lower between the atoms, on top of the face, or where a neighbour has filled the site, none of which is sought here, and nor is any barrier.", "known_errors": ["Our check against measurements, mostly quoted ones, had only lone atoms in pure metals, with no halogen and only two on a lattice site. It added the interstitials' zero-point energies. For the deepest H's energy against the enthalpy of solution in the bulk, in 14 cases (H), rev-vdW-DF2 was off by a mean 0.11 eV (24% of their mean size), and by 21% in the changes between them, which met our mark. The first figure is 42% in RPBE, 52% in BEEF-vdW and 23% in r²SCAN+rVV10. For the face's state against the deepest, beside the enthalpy of segregation, in 15 cases (C, S, Si and H), rev-vdW-DF2 was off by a mean 0.29 eV (23% of their mean size), and by 56% in the changes between them, which missed our mark. The first figure is 25% in RPBE, 25% in BEEF-vdW and 30% in r²SCAN+rVV10. Those on a lattice site were off by 0.70 eV (50%) and 0.75 eV (79%), against measurements that we had marked beforehand as weak.", "In random samples, the differences between a case's states and tops moved by a mean 0.01 eV (1% of their mean size) and at most 0.10 eV, in 174 cases, with two more k-points each way in rev-vdW-DF2. Lone atoms' formation energies then moved by a mean 0.01 eV (1% of their mean size) and at most 0.14 eV, in 171 cases. The Bader charges' grid wasn't tested.", "Our DFT code, a second code with its own datasets, differed on the energies between states and tops by a mean 0.02 eV (1% of their mean size) and at most 0.14 eV, in 122 cases, and in r²SCAN+rVV10 by a mean 0.02 eV (1% of their mean size) and at most 0.15 eV, in 122 cases. It didn't repeat the formation energies.", "On lattice sites, a larger slab moved those differences in rev-vdW-DF2 by a mean 0.11 eV (13% of their mean size) and at most 0.53 eV, in 18 cases, and the formation energies by a mean 0.09 eV (5% of their mean size) and at most 0.59 eV, in 20 cases.", "Between the atoms, a larger slab moved those differences in rev-vdW-DF2 by a mean 0.08 eV (4% of their mean size) and at most 0.37 eV, in 9 cases, and the formation energies by a mean 0.05 eV (4% of their mean size) and at most 0.20 eV, in 9 cases.", "With three times the starts, on the same potential, 1 of 119 states and 1 of 15 tops were new or over 0.05 eV lower."], "sites": [{"site_under_the_outermost_atoms_Å": 0.0, "the_guest_lies": "in the site", "formation_energy_eV": {"rev-vdW-DF2": 0.56, "RPBE": 0.55, "BEEF-vdW": 0.54, "r²SCAN+rVV10": 0.64, "range": "0.10 eV, 17% of their mean size", "signs": "agree"}, "energy_over_that_at_5.8_Å_eV": {"rev-vdW-DF2": 0.05, "RPBE": -0.01, "BEEF-vdW": -0.04, "r²SCAN+rVV10": 0.17, "range": "0.21 eV, of values near zero", "signs": "differ"}, "in_rev-vdW-DF2": {"move_off_the_site_Å": 0.09, "height_over_the_clean_face's_outermost_atoms_Å": 0.09, "nearest_neighbours_Å": {"Ru": [2.49, 2.49, 2.49, 2.49], "Al": [2.93, 3.02, 3.02, 3.02, 3.02]}, "bader_charge_e": 0.02, "largest_move_of_a_film_atom_Å": 0.03, "it_and_its_neighbours_Å": "Ge 0.00 0.00 0.09; Ru 0.00 2.10 -1.24; Ru 0.00 -2.10 -1.24; Ru -2.10 0.00 -1.24; Ru 2.10 0.00 -1.24; Al 0.00 0.00 -2.83; Al 2.14 2.14 0.00; Al 2.14 -2.14 0.00; Al -2.14 2.14 0.00; Al -2.14 -2.14 0.00"}}, {"site_under_the_outermost_atoms_Å": 2.8, "the_guest_lies": "in the site", "formation_energy_eV": {"rev-vdW-DF2": 0.67, "RPBE": 0.72, "BEEF-vdW": 0.74, "r²SCAN+rVV10": 0.65, "range": "0.09 eV, 13% of their mean size", "signs": "agree"}, "energy_over_that_at_5.8_Å_eV": {"rev-vdW-DF2": 0.16, "RPBE": 0.16, "BEEF-vdW": 0.16, "r²SCAN+rVV10": 0.17, "range": "0.01 eV, 6% of their mean size", "signs": "agree"}, "in_rev-vdW-DF2": {"move_off_the_site_Å": 0.0, "height_over_the_clean_face's_outermost_atoms_Å": -2.82, "nearest_neighbours_Å": {"Ru": [2.55, 2.55, 2.56, 2.56, 2.6, 2.6, 2.6, 2.6], "Al": [2.86, 3.02, 3.04, 3.04, 3.04, 3.04]}, "bader_charge_e": 0.25, "largest_move_of_a_film_atom_Å": 0.05, "it_and_its_neighbours_Å": "Ge 0.00 0.00 -2.82; Ru 0.00 2.09 -4.28; Ru -2.09 0.00 -4.28; Ru 0.00 -2.09 -4.28; Ru 2.09 0.00 -4.28; Ru 0.00 -2.10 -1.27; Ru 2.10 0.00 -1.27; Ru 0.00 2.10 -1.28; Ru -2.10 0.00 -1.28; Al 0.00 0.00 0.05; Al 0.00 0.00 -5.83; Al 2.15 -2.15 -2.82; Al 2.15 2.15 -2.82; Al -2.15 -2.15 -2.82; Al -2.15 2.15 -2.82"}}, {"site_under_the_outermost_atoms_Å": 5.8, "the_guest_lies": "in the site", "formation_energy_eV": {"rev-vdW-DF2": 0.51, "RPBE": 0.56, "BEEF-vdW": 0.58, "r²SCAN+rVV10": 0.47, "range": "0.11 eV, 21% of their mean size", "signs": "agree"}, "in_rev-vdW-DF2": {"move_off_the_site_Å": 0.01, "height_over_the_clean_face's_outermost_atoms_Å": -5.79, "nearest_neighbours_Å": {"Ru": [2.56, 2.56, 2.56, 2.56, 2.56, 2.56, 2.56, 2.57], "Al": [2.99, 3.01, 3.03, 3.03, 3.03, 3.03]}, "bader_charge_e": 0.28, "largest_move_of_a_film_atom_Å": 0.04, "it_and_its_neighbours_Å": "Ge 0.00 0.00 -5.79; Ru -2.10 0.00 -4.31; Ru 0.00 2.10 -4.31; Ru 2.10 0.00 -4.31; Ru 0.00 -2.10 -4.31; Ru 2.10 0.00 -7.26; Ru 0.00 -2.10 -7.26; Ru 0.00 2.10 -7.26; Ru -2.10 0.00 -7.26; Al 0.00 0.00 -8.78; Al 0.00 0.00 -2.78; Al 2.15 -2.15 -5.79; Al 2.15 2.15 -5.79; Al -2.15 2.15 -5.79; Al -2.15 -2.15 -5.79"}}], "run_times": ["rev-vdW-DF2 single points on a crystal at several volumes in VASP, 3 runs (1 to 2 atoms): 364 to 756 s each on 16 vCPUs (AMD EPYC).", "RPBE single points on a crystal at several volumes in VASP, 3 runs (1 to 2 atoms): 19 to 40 s each on 16 vCPUs (AMD EPYC).", "BEEF-vdW single points on a crystal at several volumes in VASP, 3 runs (1 to 2 atoms): 347 to 414 s each on 16 vCPUs (AMD EPYC).", "r²SCAN+rVV10 single points on a crystal at several volumes in VASP, 3 runs (1 to 2 atoms): 96 to 207 s each on 16 vCPUs (AMD EPYC).", "a search with the learned potential PET-MAD, 4 runs (72 atoms): 33 to 71 s each on 16 vCPUs (AMD EPYC, Intel Xeon).", "rev-vdW-DF2 relaxation of a slab in VASP, with the learned potential PET-MAD choosing the steps, 5 runs (72 atoms): 746 to 2,694 s each on 16 vCPUs (AMD EPYC, Intel Xeon).", "rev-vdW-DF2 single point on a slab in VASP, with Bader's charges by critic2, 4 runs (72 atoms): 611 to 789 s each on 16 vCPUs (AMD EPYC, Intel Xeon).", "RPBE, BEEF-vdW and r²SCAN+rVV10 single points on a slab in VASP, 4 runs (72 atoms): 2,565 to 5,128 s each on 16 vCPUs (AMD EPYC, Intel Xeon).", "rev-vdW-DF2 test for spin in VASP, 4 runs (72 atoms): 2,014 to 2,250 s each on 16 vCPUs (AMD EPYC, Intel Xeon)."]}